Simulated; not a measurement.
{"series": "Added Cl atoms in amorphous In–Zn oxide (In:Zn = 1:3)", "what_changes": "the site", "about": "These values are gathered from the members' own records, and the series may have further members that aren't given here. A pair of members is compared in the methods that have both. The methods disagree on it if two put it in opposite orders, each by more than any stated margin, and it's otherwise too close to tell if one is within that margin. Signs are counted likewise. A percentage is null where the mean size is within the margin. Agreement between methods doesn't show that they're right.", "quantities": [{"quantity": "the formation energy at charge −1, in eV", "methods_and_checks": ["Plane-wave PAW DFT in our DFT code, in periodic amorphous cells of about 72 metal atoms that a learned potential quenched and r²SCAN relaxed. r²SCAN found the structures, and the hybrids are single points there. DD-PBE0 has 1/ε∞ of exact exchange, and HISS is a double range-separated hybrid. Each site is an O that was chosen at random, apart from its cell's others. \"HSE06, relaxed\" is no single point, but has each structure converged again in HSE06. At each charge DFT relaxed starting structures about the site. Where a first round of those gave a form of the wanted sort, with an even number of electrons, a learned potential proposed more. The lowest form of that sort was taken, which needn't be the lowest in the cell. Where hops were searched, it then settled, step by step, into any lower minimum that it reaches with its charge kept, either over less than 0.2 eV or, if that minimum is no hop away, by a way no higher than its lowest hop. The film wasn't annealed about it. Only the ion Cl⁻ was searched, between the film's atoms or in the place of an O that it pushes out. The first starts lay within about 3.5 Å of the chosen O, and were followed wherever they relaxed to. A formation energy has the Fermi level at the same method's conduction edge, counts Cl from ½Cl₂ at rest, and has Kumagai and Oba's correction for a charge's images. A site that has no such form, as one that traps nothing, has no value. At 30 sites of ten such defects in three compositions, r²SCAN's search was repeated with up to twice the starts and other random shakes. Of their 55 forms, 51 kept their energy within 0.05 eV. The other four differed by 0.3 to 0.5 eV (20 to 35% of r²SCAN's mean gap), two each way, so a search can miss a lower form. In cells four times as large, relaxed again in r²SCAN at the lower cutoff and with no new search, 55 formation energies moved by 0.13 eV, and 39 levels by 0.12 (root mean squares; both about 9% of that gap). Those of charged added O, of two holes and of two trapped electrons moved by up to 0.5. At the same structures, 16 r²SCAN levels differed in VASP by 0.04 eV, and 47 formation energies by 0.08 (root mean squares; 3 and 6% of that gap). No energy or level of this defect in an amorphous film was compared with a measurement, so those and their trends with composition are unchecked. In crystals, the enthalpies of making ZnCl₂, GaCl₃ and InCl₃ from their metals' oxides and Cl₂, with O₂ given off, were compared with measured ones, at 298 K and with r²SCAN's harmonic modes. HSE06's were 0.06 eV off for each Cl (a root mean square; 25% of these small enthalpies), within our bar of 0.2 eV, r²SCAN's 28%, DD-PBE0's 24% and HISS's 9%. HSE06's changes between metals were off by 12% of the measured changes, within our bar of 50%. None has dispersion, which would lower these open crystals, so errors may cancel there. HSE06's gap of amorphous InGaZnO₄ is 21% under measured ones, and DD-PBE0's and HISS's are 8 to 9% over."], "members": [{"member": "cell 1, site 129", "note": "Its own metals are Zn2.", "r²SCAN": -0.31, "HSE06": -0.17, "DD-PBE0": -0.51, "HISS": -0.85, "HSE06, relaxed": -0.21}, {"member": "cell 2, site 141", "note": "Its own metals are Zn4. A form of it settled lower while its hops were searched.", "r²SCAN": -0.27, "HSE06": -0.12, "DD-PBE0": -0.46, "HISS": -0.86, "HSE06, relaxed": -0.13}, {"member": "cell 3, site 77", "note": "Its own metals are InZn3. A form of it settled lower while its hops were searched.", "r²SCAN": -0.29, "HSE06": -0.17, "DD-PBE0": -0.51, "HISS": -0.75, "HSE06, relaxed": -0.19}, {"member": "cell 4, site 100", "note": "Its own metals are InZn2. A form of it settled lower while its hops were searched.", "r²SCAN": -1.11, "HSE06": -0.99, "DD-PBE0": -1.32, "HISS": -1.58, "HSE06, relaxed": -1.0}, {"member": "cell 5, site 138", "note": "Its own metals are InZn.", "r²SCAN": -0.77, "HSE06": -0.54, "DD-PBE0": -0.89, "HISS": -1.18, "HSE06, relaxed": -0.57}, {"member": "cell 6, site 104", "note": "Its own metals are Zn4. A form of it settled lower while its hops were searched.", "r²SCAN": -0.52, "HSE06": -0.33, "DD-PBE0": -0.66, "HISS": -0.82, "HSE06, relaxed": -0.35}, {"member": "cell 7, site 131", "note": "Its own metals are InZn3.", "r²SCAN": -0.44, "HSE06": -0.35, "DD-PBE0": -0.68, "HISS": -0.98, "HSE06, relaxed": -0.37}], "agreement": {"margin": 0.05, "all methods": {"on_each_member's_sign": {"agree": 7, "disagree": 0}, "on_each_pair's_order": {"agree": 15, "disagree": 2, "too_close_to_tell": 4}}, "HSE06 against r²SCAN": {"on_each_member's_sign": {"agree": 7, "disagree": 0}, "on_each_pair's_order": {"agree": 17, "disagree": 0, "too_close_to_tell": 4}, "mean_difference": 0.149, "mean_absolute_difference_as_percent_of_the_mean_size": 28.0, "mean_absolute_difference_in_changes_between_members_as_percent_of_their_mean_size": 16.0}, "DD-PBE0 against r²SCAN": {"on_each_member's_sign": {"agree": 7, "disagree": 0}, "on_each_pair's_order": {"agree": 17, "disagree": 0, "too_close_to_tell": 4}, "mean_difference": -0.189, "mean_absolute_difference_as_percent_of_the_mean_size": 35.6, "mean_absolute_difference_in_changes_between_members_as_percent_of_their_mean_size": 14.6}, "HISS against r²SCAN": {"on_each_member's_sign": {"agree": 7, "disagree": 0}, "on_each_pair's_order": {"agree": 15, "disagree": 1, "too_close_to_tell": 5}, "mean_difference": -0.473, "mean_absolute_difference_as_percent_of_the_mean_size": 89.2, "mean_absolute_difference_in_changes_between_members_as_percent_of_their_mean_size": 32.8}, "HSE06, relaxed against r²SCAN": {"on_each_member's_sign": {"agree": 7, "disagree": 0}, "on_each_pair's_order": {"agree": 17, "disagree": 0, "too_close_to_tell": 4}, "mean_difference": 0.127, "mean_absolute_difference_as_percent_of_the_mean_size": 24.0, "mean_absolute_difference_in_changes_between_members_as_percent_of_their_mean_size": 15.4}}}, {"quantity": "the barrier of the lowest hop found at charge −1 (Cl moves to another place), in eV", "methods_and_checks": ["Plane-wave PAW DFT in our DFT code, in periodic amorphous cells of about 72 metal atoms that a learned potential quenched and r²SCAN relaxed. r²SCAN found the structures, and the hybrids are single points there. DD-PBE0 has 1/ε∞ of exact exchange, and HISS is a double range-separated hybrid. Each site is an O that was chosen at random, apart from its cell's others. \"HSE06, relaxed\" is no single point, but has each structure converged again in HSE06. At each charge DFT relaxed starting structures about the site. Where a first round of those gave a form of the wanted sort, with an even number of electrons, a learned potential proposed more. The lowest form of that sort was taken, which needn't be the lowest in the cell. Where hops were searched, it then settled, step by step, into any lower minimum that it reaches with its charge kept, either over less than 0.2 eV or, if that minimum is no hop away, by a way no higher than its lowest hop. The film wasn't annealed about it. Only the ion Cl⁻ was searched, between the film's atoms or in the place of an O that it pushes out. The first starts lay within about 3.5 Å of the chosen O, and were followed wherever they relaxed to. A hop moves the defect by over 1.5 Å, or changes which anions are bonded to each other. It keeps its charge all the way, and in r²SCAN has a barrier back of at least 0.15 eV. Ways on which the charge leaves for a band weren't aimed at, and don't count. A move of under 2.5 Å counts only if the ion both loses a metal and gains one. Changing places with an O was hardly searched. A hop may only cross the void that it's in, and leaving that can take several times as much, so the lowest doesn't show how mobile it is. A hop's barrier is r²SCAN's highest saddle over the start, with no zero-point energy or correction for images. Where it has several, those within 0.1 eV of that one were tested too, and some lower ones, as where its prefactor is large. Its rate adds the waiting time over any of them that lengthens the wait by a quarter or more in some method. An untested one may still be the slowest. A rate is along that one way, and counts no time in any minimum but the start. A hop's end may fall further. A single hop may be undone, so these aren't the activation energies of diffusion. A hop is a site's lowest of its sort in r²SCAN, even where the defect would sooner ionise. A site has no value where none of that sort was converged, and may have none where its search suggests a lower one, so those that have one needn't be typical. Nor has it one in a method in which the hop is shallow, with a filled level at its start or a counted saddle over the conduction edge or within 0.3 eV of it. Of a site's hops that end with the same sort of bonds among anions, only the lowest counts, and none does where a lower way was left unjoined. At 14 sites of seven such defects in two compositions, r²SCAN's search was repeated with about twice the starts and paths. Two, of F and Cl in an O's place, found lower starts and hadn't ended. Of the others' 14 lowest barriers, eight stayed within 0.05 eV, and six fell, by 3 to 23%, so a lower hop is often missed. Converged again in cells four times as large, in r²SCAN at the lower cutoff, 13 barriers moved by 0.06 eV (root mean square; 4% of their mean), and one of them by about 20%. Another, which moves 26 atoms, didn't converge there. At the same structures, 94 r²SCAN barriers, none of them O₂'s, differed in VASP by 0.05 eV (root mean square; 4% of their mean), and the oxide ion's by 9%. Against the RPA at the same structures, 131 barriers of F, Cl, N₂ and the oxide ion differed by 8% in r²SCAN, 4% in HSE06, 5% in DD-PBE0 and 14% in HISS (root mean squares, over their mean of 1.3 eV). These defects' prefactors weren't tested, and nor was the harmonic approximation. We know of no measured barrier or rate that is surely this defect's, so these values are unchecked."], "members": [{"member": "cell 1, site 129", "note": "Its own metals are Zn2.", "r²SCAN": 0.29, "HSE06": 0.26, "DD-PBE0": 0.26, "HISS": 0.27}, {"member": "cell 2, site 141", "note": "Its own metals are Zn4. It starts from a lower form than the first search's, into which it settled.", "r²SCAN": 1.54, "HSE06": 1.6, "DD-PBE0": 1.61, "HISS": 1.81, "HSE06, relaxed": 1.6}, {"member": "cell 3, site 77", "note": "Its own metals are InZn3.", "r²SCAN": 1.23, "HSE06": 1.26, "DD-PBE0": 1.26, "HISS": 1.29}, {"member": "cell 4, site 100", "note": "Its own metals are InZn2. It starts from a lower form than the first search's, into which it settled.", "r²SCAN": 2.22, "HSE06": 2.16, "DD-PBE0": 2.16, "HISS": 2.01, "HSE06, relaxed": 2.16}, {"member": "cell 5, site 138", "note": "Its own metals are InZn.", "r²SCAN": 1.02, "HSE06": 0.95, "DD-PBE0": 0.96, "HISS": 0.95, "HSE06, relaxed": 0.95}, {"member": "cell 6, site 104", "note": "Its own metals are Zn4. It starts from a lower form than the first search's, into which it settled.", "r²SCAN": 1.24, "HSE06": 1.26, "DD-PBE0": 1.27, "HISS": 1.47, "HSE06, relaxed": 1.25}, {"member": "cell 7, site 131", "note": "Its own metals are InZn3.", "r²SCAN": 1.51, "HSE06": 1.56, "DD-PBE0": 1.56, "HISS": 1.59, "HSE06, relaxed": 1.55}], "agreement": {"margin": 0.05, "all methods": {"on_each_member's_sign": {"agree": 7, "disagree": 0}, "on_each_pair's_order": {"agree": 19, "disagree": 0, "too_close_to_tell": 2}}, "HSE06 against r²SCAN": {"on_each_member's_sign": {"agree": 7, "disagree": 0}, "on_each_pair's_order": {"agree": 19, "disagree": 0, "too_close_to_tell": 2}, "mean_difference": 0.0, "mean_absolute_difference_as_percent_of_the_mean_size": 3.5, "mean_absolute_difference_in_changes_between_members_as_percent_of_their_mean_size": 9.4}, "DD-PBE0 against r²SCAN": {"on_each_member's_sign": {"agree": 7, "disagree": 0}, "on_each_pair's_order": {"agree": 19, "disagree": 0, "too_close_to_tell": 2}, "mean_difference": 0.00429, "mean_absolute_difference_as_percent_of_the_mean_size": 3.6, "mean_absolute_difference_in_changes_between_members_as_percent_of_their_mean_size": 9.4}, "HISS against r²SCAN": {"on_each_member's_sign": {"agree": 7, "disagree": 0}, "on_each_pair's_order": {"agree": 19, "disagree": 0, "too_close_to_tell": 2}, "mean_difference": 0.0486, "mean_absolute_difference_as_percent_of_the_mean_size": 10.4, "mean_absolute_difference_in_changes_between_members_as_percent_of_their_mean_size": 30.1}, "HSE06, relaxed against r²SCAN": {"on_each_member's_sign": {"agree": 5, "disagree": 0}, "on_each_pair's_order": {"agree": 9, "disagree": 0, "too_close_to_tell": 1}, "mean_difference": -0.004, "mean_absolute_difference_as_percent_of_the_mean_size": 3.2, "mean_absolute_difference_in_changes_between_members_as_percent_of_their_mean_size": 13.3}}}]}